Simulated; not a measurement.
{"formula": "Sr2BiScO6", "space_group": "P2_1/c", "property": "point defect", "of": {"defect": "Sc on Bi's site"}, "method": {"name": "r²SCAN supercell at one k-point, searched from several starting structures in PBEsol, corrected for its size, and set against HSE06's band edges", "program": "VASP 6.6.1, with our DFT code for the band edges and the permittivity, and pydefect 0.10.1 for the correction", "known_error": "This sort of defect wasn't checked systematically, but donors' levels deeper than 0.1 eV were 0.4 eV from measured ones on average, and anion vacancies' 0.6 eV, and localised holes were up to 0.8 eV too deep; formation energies were 0.5 eV off for Schottky and Frenkel pairs, nearly all in halides, and a like calculation of neutral oxygen vacancies was 0.8 eV off."}, "notes": ["Charges from +4 to −2 were calculated, in a supercell of 80 atoms whose images lie 11.6 Å apart. There, at one mean-value k-point, away from Γ, VASP relaxed 23 defect structures with PBEsol, and then, with r²SCAN, the best at each charge that the defect held. A relaxation stops, often at its first step in the second functional, once it is predicted to gain under 4 meV more in the first or 8 meV in the second, and that gain is counted. One that runs out of steps may have up to 50 meV left. The size correction (after Kumagai and Oba) uses a static permittivity of 19 to 22 by axis.", "Where Sc has a partly filled d or f shell, its levels are less sure, since r²SCAN misplaces such a shell.", "The remaining notes are on the crystal's structure and ground state.", "The gap in r²SCAN is typically 20 to 30% too narrow, by our tests."], "caution": "Some of these results are doubtful; see the notes after them.", "values": {"host_band_gap_eV": 3.71, "stable_charges": null, "transition_levels": [{"charges": "0/-1", "above_valence_band_eV": null, "below_conduction_band_eV": null}, {"charges": "-1/-2", "above_valence_band_eV": 1.33, "below_conduction_band_eV": 2.38, "kind": "hole localised at the defect"}], "formation_energy_with_fermi_level_at_valence_band_top_eV": {"0": 2.36, "-1": 3.41, "-2": 4.74}, "formation_energy_with_fermi_level_in_mid_gap_eV": 1.03, "growth_for_these_energies": {"favours_the_defect": "most", "chemical_potentials_from_elements_at_0_K_eV": {"Sc": -8.14, "Bi": -2.32}, "in_equilibrium_with": ["O₂ gas at 1000 K and 1 bar", "solid SrSc₂O₄ from the Materials Project", "solid SrO from the Materials Project"]}, "opposite_growth": {"chemical_potentials_from_elements_at_0_K_eV": {"Sc": -8.24, "Bi": -1.75}, "in_equilibrium_with": ["O₂ gas at 1000 K and 1 bar", "solid Sr₂Bi₂O₅ from the Materials Project"], "adds_to_formation_energy_eV": 0.68}, "unpaired_electrons": {"0": 0, "-1": 1, "-2": 0}, "capture_of_a_carrier": {"charge_before": -1, "captures": "electron", "zero_phonon_line_eV": 2.38, "relaxation_energy_eV": 0.92, "mean_phonon_energy_meV": 55, "huang_rhys_factor": 16.7, "classical_barrier_to_nonradiative_capture_eV": 0.58, "emission_peak_if_radiative_eV": 1.46, "emission_width_at_300_K_eV": 0.6}}, "structure": {"cell": {"a": 5.784, "b": 5.827, "c": 10.031, "beta": 125.2}, "sites": [["Sr", "4e", 0.2572, 0.0334, 0.7501], ["Bi", "2a", 0, 0, 0], ["Sc", "2d", 0.5, 0, 0.5], ["O", "4e", 0.1758, 0.0187, 0.2499], ["O", "4e", 0.2512, 0.7135, 0.0391], ["O", "4e", 0.3257, 0.2134, 0.0391]], "relaxed_in": "r²SCAN", "starting_structure": "a calculated one from the Alexandria database"}, "ground_state": {"method": "r²SCAN", "program": "our DFT code", "energy_above_hull_meV_per_atom": 0, "magnetic_order": "none"}, "notes_on_the_results": {"notes": ["Aligned by the mean electrostatic potential, HSE06's valence-band top lies 0.75 eV below r²SCAN's, and its conduction-band bottom 0.35 eV above r²SCAN's, whose gap is 2.60 eV with the supercell's settings. These values leave out spin–orbit coupling, which widens the ground state's gap by 0.04 eV. Unless it is said below, a deep level stays put while those edges move, so its depth changes by that edge's shift.", "The level (0/−1) isn't settled, since if the localised hole comes out too deep, it comes out too near the valence band. The crossing (0/−2) doesn't depend on that, and lies 1.19 eV above the valence-band top. At the level (−1/−2) the hole is localised on a single O (one with 2 Sc and 3 Sr neighbours). Its energy is taken from the orbital that it empties, in the distorted cell with that orbital filled, since r²SCAN would spread it out, and moves with the valence-band top from r²SCAN to HSE06. At a charge of +3 the hole has a wide orbital made of the band's own states, so that hole's energy is counted from the valence-band top, and moves with it from r²SCAN to HSE06. It isn't clear whether one of its orbitals shifts with a band edge from r²SCAN to HSE06, which leaves its level (+3/+1) unsettled.", "At a charge of −2, it has 6 O at 2.12 Å, where Bi had 6 O at 2.10 Å. At a charge of 0, it has 6 O at 2.00 to 2.17 Å, where Bi had 6 O at 2.10 Å, and one O atom has moved 1.0 Å off its site. At a charge of +1, with one unpaired electron and 51% of the atoms' spin on three O, it has 6 O at 1.98 to 2.16 Å, where Bi had 6 O at 2.10 Å, and one O atom has moved 1.0 Å off its site. At a charge of +3, with three unpaired electrons and 57% of the atoms' spin on six O, it has 6 O at 1.98 to 2.17 Å, where Bi had 6 O at 2.10 Å, and one O atom has moved 1.1 Å off its site. At a charge of −1 the defect has the localised hole. 62% of its orbital is on one O, with 16% on another O nearby. The first O's 2 bonds to Sc, of 2.02 to 2.12 Å, lengthen by between 0.05 and 0.14 Å, and its 3 bonds to Sr, of 2.51 to 2.77 Å, lengthen by between 0.00 and 0.14 Å.", "At a charge of −1 the defect can capture an electron from the conduction-band bottom, which frees 2.38 eV. The atoms then move, by 2.1 amu^½ Å in mass-weighted distance, and give 0.92 eV to phonons, so the emission peaks at 1.46 eV. Of that relaxation, 0.34 eV is the correction for the cell's size, mostly for the ions' polarisation beyond it. The motion and its forces are only those within the cell. By the forces that set off that motion, the phonons' mean energy is 55 meV, and so the Huang–Rhys factor is 17. That makes the band 0.53 eV wide at half its height in the cold, and 0.60 eV at 300 K. The two states' parabolas cross 0.58 eV up, which is the classical barrier to capture without light. Any error in HSE06's gap passes into these energies. Stiff modes rule the phonons' mean energy, so the Huang–Rhys factor is a lower bound. The electron is taken from its band's edge, though by this method it first traps itself in this crystal, by 0.53 eV, which would lower the zero-phonon line by as much. In our tests in GaN, this method's emission peaks were 0.15 to 0.9 eV too low.", "At a charge of +3, but for the move of the valence-band top to HSE06's, holes are bound hardly more deeply than in the perfect crystal, if at all, and may lie on the host. So that charge isn't counted. At a charge of +1, but for the move of the valence-band top to HSE06's, holes are bound hardly more deeply than in the perfect crystal, if at all, and may lie on the host. So that charge isn't counted. The closed shell at a charge of +2 came out unstable beside a stable open one, from whose structure it wasn't started. So a lower form or spin of it may have been missed, and its energy and levels aren't settled. By this method a hole also traps itself in the perfect crystal, by 0.48 eV, so no more than the rest of its depth binds it to the defect. Whether a charge more positive than 0 is stable isn't known, since that turns on an energy that this method can't give.", "These numbers aren't settled, and are only for information. The charges that came out stable are +3, +1, 0, −1 and −2. With the Fermi level at the valence-band top, the formation energy came out at 5.30 eV at a charge of +4, 0.95 eV at +3, 2.32 eV at +2 and 1.31 eV at +1. Counted from the valence-band top, the runs put the level (+3/+1) at 0.18 eV, the level (+1/0) at 1.04 eV and the level (0/−1) at 1.05 eV.", "O₂ is taken as no richer than at 1000 K and 1 bar, and all else is at 0 K. With the Fermi level less than 1.34 eV below the conduction-band bottom its energy is below zero, so it would form until it had pushed the Fermi level back.", "The charge −1 is stable by only 0.14 eV, which is within this method's error, so it may not be stable at all. Each charge's spin was chosen in PBEsol, at a k-point that splits degenerate levels, so a higher one may be the true one. This Sc has no valence electron left to give once the defect's charge is −2, so at 0 the further holes are on the host's atoms, some of which may have formed a new bond. Only the nearest neighbours are listed, so longer bonds may be left out. In such a compound of Bi, HSE06's gap may be too wide as well as too narrow, and the levels' depths err with it. The edges' error also passes into the formation energies of charged states, and of those with a shallow or localised carrier."]}, "run_times": {"this_property": ["Our DFT code, r²SCAN single point (20 atoms, 36 k-points): 10 s on 4 vCPUs (Intel Xeon).", "Our DFT code, HSE06 single point with band energies (20 atoms, 36 k-points, bands at 5 k-points): 91 s on 16 vCPUs (Intel Xeon).", "Our DFT code, r²SCAN single point with band energies (20 atoms, 64 k-points, bands at 4 k-points): 52 s on 4 vCPUs (Intel Xeon).", "Our DFT code, r²SCAN DFPT Γ-point phonons, permittivity and Born charges with their ground state (20 atoms, 60 k-points, 144-point k-mesh for the field's response in a reduced basis): 12 min on 16 vCPUs (Intel Xeon).", "pydefect, finite-size charge corrections, 32 runs: 2 to 3 s each on 4 vCPUs (AMD EPYC), summing to 75 s.", "Its runs, timed or not, include those on the perfect crystal, and any on an element, but not those behind its hull of competing phases."]}}